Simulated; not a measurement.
{"formula": "NiPt3", "space_group": "Pm-3m", "property": "dilute substitutional solute", "of": {"solute": "Al"}, "method": {"name": "r²SCAN supercell, relaxed in a fixed cell and corrected for its strain", "program": "dft", "known_error": "In pure non-magnetic metals, plain r²SCAN missed 22 measured heats of solution by 0.13 eV on average and up to 0.5, 32 changes of volume by 0.6 Å³ and up to 3.8, with transition metals' the worst, and 18 bindings with a vacancy by 0.07 eV and up to 0.2, and all three heats at saturation were 0.3 to 0.7 eV too high; no compound was checked; no magnet was checked in this functional."}, "notes": ["One atom of Al took the place of one of Ni or Pt in an antiferromagnetic supercell of 48 atoms that repeats every 9.4 Å, and the atoms were relaxed in the fixed cell. Each of two unlike sites was calculated.", "The values leave out spin–orbit coupling.", "The remaining notes are on the crystal's structure and ground state.", "r²SCAN can give a metal moments that are too large, or that the real one lacks, and can choose the wrong order."], "values": {"replaces": "Ni", "heat_of_solution_from_its_element_eV": -2.7, "chemical_potential_of_the_replaced_atom_for_that_heat_from_its_element_eV": -0.31, "heat_of_solution_at_saturation_eV": 0.15, "change_of_volume_Å3_per_solute_atom": 1.5}, "structure": {"cell": {"a": 3.851}, "sites": [["Ni", "1a", 0, 0, 0], ["Pt", "3c", 0, 0.5, 0.5]], "relaxed_in": "r²SCAN", "starting_structure": "a calculated one from the Materials Project"}, "ground_state": {"method": "r²SCAN", "program": "dft", "energy_above_hull_meV_per_atom": 13, "magnetic_order": "antiferromagnetic"}, "notes_on_the_results": {"notes": ["Its heat of solution on Ni is −2.70 eV, counted from fcc Al (space group Fm-3m), so dissolving it gives off heat. That is for the growth of the host that favours the solute most, with a chemical potential, counted from the element at 0 K, of −0.31 eV for Ni, in equilibrium with solid NiPt₂ from Alexandria and solid Ni₂Pt₇ from Alexandria. The heat would be −2.41 eV on Pt, in the growth that favours each. At saturation the heat on Ni is 0.15 eV, with chemical potentials, counted from the elements at 0 K, of −2.85 eV for Al and −0.31 eV for Ni, in equilibrium with solid NiPt₂ from Alexandria, solid Ni₂Pt₇ from Alexandria and solid Pt₃Al from the Materials Project. That heat depends on how stable solid NiPt₂ and solid Ni₂Pt₇ really are, for which only a predicted structure was used. The higher the heat at saturation, the less dissolves.", "With the Al on Ni, relaxing moves the nearest atoms: 12 Pt by under 0.01 Å on average. The Al stays on the site, and as nearest neighbours has 12 Pt at 2.72 to 2.74 Å. By the cell's stress and the host's bulk modulus, each atom of Al would swell the crystal by 1.5 Å³, or 10% of a mean atom's volume. The Al itself has next to no moment. The cell has a net moment of 2.10 μB.", "On Pt the Al would change the volume by −2.3 Å³, and has 8 Pt at 2.60 to 2.68 Å and 4 Ni at 2.75 Å.", "No site between the atoms was calculated. Each cell was relaxed again after the Al had been pushed 0.3 Å off its place, so that no symmetry could hold it. That gained no more than 0.02 eV. A lower form may still have been missed. Zero-point motion and the entropy of vibrations are left out.", "The remaining notes are on the crystal's structure and ground state.", "Another structure of this formula, one built by analogy with a form of CoPt₃, in space group R-3m, lies 10 meV per atom below the crystal."]}, "run_times": {"this_property": ["Choice of a supercell: 3 s on 16 vCPUs (AMD EPYC).", "r²SCAN single point, 3 runs (8 atoms, 1,296 k-points, spin-polarised): 2.0 to 4.1 min each on 4 vCPUs (AMD EPYC), summing to 9.6 min.", "r²SCAN single point, 3 runs (48 atoms, 6×6×6 k-mesh, spin-polarised): 8.2 to 14 min each on 16 vCPUs (AMD EPYC), summing to 35 min.", "r²SCAN relaxation in a fixed cell, 6 runs (48 atoms, 3×3×3 k-mesh, spin-polarised): from 96 s (3 steps) to 5.2 min (5 steps) on 16 vCPUs (AMD EPYC), summing to 20 min.", "Together these used 15 vCPU-hours.", "Its runs, timed or not, include those on the perfect crystal, but not any shared ones behind its elements' energies and its competing phases."]}}